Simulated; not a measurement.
{"formula": "Y3Rh2PtSn3", "space_group": "P-62m", "property": "optical response and colour of a metal", "method": {"name": "r²SCAN", "program": "dft", "known_error": "In our tests on 21 metals, its reflectance near 633 nm missed the measured one by 4 percentage points in the median, but by 19 to 28 in copper, TiN and AuAl₂, and in an earlier test by 38 in VN."}, "notes": ["The spectrum is that of independent particles, without local fields or spin–orbit coupling. The free electrons' damping isn't calculated, but taken as 0.1 eV. The transitions between bands are smeared by 0.1 eV, and their lifetimes, which would smooth peaks and dips, are left out.", "A reflectance is a flat surface's at normal incidence, and the colour is that of its mirror reflection in daylight. They and ε are means over polarisations. The film is free-standing and has that mean ε, and the sunlight is AM1.5G. The sphere is far smaller than the wavelength, and a value for a range is a mean over photon energy. The dip is the lowest clear local minimum from 390 to 750 nm, and its place is only rough.", "The lowest plasmon is taken as the first energy at which ε₁ rises through zero with an ε₂ under 2, or under 5 if that zero is sharp. The strongest peak of energy loss can lie far higher. Over 8 eV ε₁ often grazes zero, so the plasmon can be many eV wide, and another zero could have counted. Its energy hasn't been tested against measurement."], "values": {"unscreened_plasma_energy_of_free_electrons_eV": 3.59, "least_unscreened_plasma_energy_over_polarisations_eV": 2.71, "polarisation_of_plasmon_and_onset": "along c", "lowest_plasmon_eV": 14.15, "interband_onset_eV": null, "reflectance_percent": {"450 nm": 48, "550 nm": 51, "633 nm": 48, "650 nm": 48}, "permittivity_at_633_nm": {"ε1": 7.4, "ε2": 18}, "dip_in_reflectance": {"wavelength_nm": 630, "reflectance_percent": 48}, "interband_ε2": {"0.5 eV": 33, "0.75 eV": 8.3, "1 eV": 9.5, "1.25 eV": 18, "1.5 eV": 30, "2 eV": 18, "3 eV": 15, "5 eV": 8.6}, "colour_CIELAB": {"L*": 76, "a*": -1, "b*": 3, "C*": 3}, "sunlight_absorbed_by_an_opaque_piece_percent": 49, "daylight_through_a_10_nm_film_percent": 23, "width_of_hyperbolic_range_eV": 0.0, "absorption_of_a_small_sphere_in_water_um2_per_um3": {"400 to 700 nm": 13, "700 to 1350 nm": 4.4}, "mean_interband_ε2_from_800_to_2500_nm": 17}, "structure": {"cell": {"a": 7.493, "c": 3.929}, "sites": [["Y", "3f", 0.4046, 0, 0], ["Rh", "2d", "1/3", "2/3", 0.5], ["Pt", "1a", 0, 0, 0], ["Sn", "3g", 0.7356, 0, 0.5]], "relaxed_in": "r²SCAN", "starting_structure": "a calculated one from the Open Quantum Materials Database"}, "ground_state": {"method": "r²SCAN", "program": "dft", "energy_above_hull_meV_per_atom": 43, "magnetic_order": "none"}, "notes_on_the_results": {"notes": ["The free electrons' plasma energy is 3.59 eV (2.7 across c and 4.9 along c). The plasmon is given for light polarised along c, where the crystal conducts best. That polarisation's ε₁ first rises through zero at 0.92 eV, but with an ε₂ of 12 that is too damped to count as a plasmon. The lowest zero that is sharp, or has little loss, is the plasmon at 14.15 eV.", "Up to 8 eV, the mean ε₂ of the transitions between bands has a local peak of 30 at 1.5 eV. For light polarised along c, the ε₂ of the transitions between bands is already over 1 at 0.3 eV, the lowest energy that is looked at, so no onset is given. A clear window, in which it stays under 1 just above the plasmon, is looked for only where the plasmon lies under 5 eV.", "At 633 nm, depending on the polarisation, it reflects 46% across c and 52% along c, a contrast of 6 points.", "Between 0.5 and 5 eV, a small sphere of it in water absorbs with its most prominent peak at 0.81 eV, where its cross-section for each volume is 8.1 μm² per μm³ and ε is −0.50 + 8.5i for the polarisation that absorbs most. By 5 eV that cross-section has risen further, to 61. The sphere's plasmon needs ε₁ near −3.5 and a small ε₂.", "From 3.36 eV to 3.90 eV, ε₁ is negative for one polarisation and positive for another, and that is the widest of several such stretches. But to count as hyperbolic it has to be larger in size than ε₂ in both, and no such range is 0.05 eV wide. Within that stretch it comes nearest at 3.49 eV, where ε is −2.0 + 16i across c and 1.5 + 11i along c."]}, "run_times": {"this_property": ["r²SCAN single point with independent-particle optics (9 atoms, 396 k-points, 150 bands, k·p interpolation between the k-points): 1.8 min on 4 vCPUs (AMD EPYC)."]}}